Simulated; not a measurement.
{"formula": "TiAg", "space_group": "P4/nmm", "property": "relaxed structure and ground state", "method": {"name": "RPBE", "program": "dft", "in_general": "The crystal is relaxed with density functional theory in a plane-wave PAW code, using RPBE, a GGA functional, with spin. DFT starts from a learned potential's guess (PET-MAD or PET-OMat) where that lies near the starting structure, and from the starting structure too where the guess goes far. A few collinear magnetic orders are tried wherever a moment survives, and the relaxation keeps the starting symmetry unless such an order lowers it. All this is at 0 K, for perfectly ordered crystals, without zero-point energy, spin–orbit coupling, a Hubbard U or long-range dispersion forces."}, "structure": {"origin_choice": 2, "cell": {"a": 2.951, "c": 8.32}, "sites": [["Ti", "2c", 0.25, 0.25, 0.1138], ["Ag", "2c", 0.25, 0.25, 0.6299]], "relaxed_in": "RPBE", "starting_structure": "a calculated one from the Materials Project", "before_relaxation": {"space_group": "P4/nmm", "origin_choice": 2, "cell": {"a": 2.904, "c": 8.133}, "sites": [["Ti", "2c", 0.25, 0.25, 0.1165], ["Ag", "2c", 0.25, 0.25, 0.6267]]}}, "values": {"volume_Å3_per_atom": 18.11, "density_g_per_cm3": 7.14, "formation_energy_eV_per_atom": -0.064, "band_gap_eV": 0.0, "magnetic_order": "none"}, "notes_on_the_results": {"notes": ["Relaxed TiAg: space group P4/nmm, 4 atoms in the primitive cell, 18.11 Å³ per atom, 7.14 g/cm³", "Neighbours: Ti has 8 Ti (4 at 2.82 and 4 at 2.95 Å) and 4 Ag at 2.98 Å [cuboctahedron]. Ag has 8 Ag (4 at 2.95 and 4 at 3.00 Å) and 4 Ti at 2.98 Å [cuboctahedron].", "Formation energy: −0.064 eV per atom, from hcp Ti (space group P6_3/mmc) and fcc Ag (space group Fm-3m).", "Magnetism: no moments. No lower state came from starting with parallel spins.", "Band gap (RPBE): none, so it is a metal. The density of states at the Fermi level, averaged over about 0.1 eV, is 0.41 per eV per atom."]}, "run_times": {"this_calculation": ["RPBE single point, 4 runs (4 atoms): from 4 s (432 k-points, light settings) to 7 s (432 k-points, spin-polarised, light settings) on 4 vCPUs (AMD EPYC), summing to 23 s.", "RPBE relaxation, 2 runs (4 atoms): 9 s (588 k-points, 7 steps) and 13 s (2,890 k-points, 4 steps) on 4 vCPUs (AMD EPYC).", "RPBE single point with band energies (4 atoms, 588 k-points, bands at 288 k-points): 12 s on 4 vCPUs (AMD EPYC).", "Together these used 3.8 vCPU-minutes."]}}